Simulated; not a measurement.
{"material": "amorphous Bi₆₀Ba₄₀ oxide", "family": "optical oxide films and glasses", "design": {"base": "Bi", "second": "Ba", "second_percent": 40, "third": null, "third_percent": 0, "fourth": null, "fourth_percent": 0}, "nominal_atomic_percent": {"Ba": 17.39, "Bi": 26.09, "O": 56.52}, "method": "One cell of this glass, which learned potentials quenched from the melt and DFT then relaxed. One cell's values scatter about the glass's. Springs kept the hot anions from pairing. So fast a quench leaves more disorder than a real glass has, and the composition may really crystallise or unmix. VASP then calculated the cells in r²SCAN+rVV10 at one k-point, without spin. A cell counts as relaxed if no force is over 0.15 eV/Å. A learned potential proposes how the ions follow a strain or a field, and directions in which it slides are pinned. That can leave one cell's modulus a fifth too high. The moduli are Voigt's averages, an upper bound. Neighbours are counted within 1.32 times the cation's usual distance to its three nearest anions, and their means are over the cations. The mean bond length averages each kind of bond's median. The formation energy is from the elements' crystals and molecules, whose runs had their own cutoff and k-meshes, with no correction. The electrons' responses are plain r²SCAN's. ε∞ and the Born charges are from our DFT code, by perturbation theory on a 3×3×3 mesh, and the ions' part of κ from its r²SCAN+rVV10 forces at one k-point. For the charges and the ions' part, our DFT code first relaxed each cell's atoms and volume again, in r²SCAN+rVV10. ε∞, the other values and any relaxed structure shown are of the cells as VASP had relaxed them. The spectrum is VASP's, of independent electrons on a 2×2×2 mesh, with the empty bands raised by HSE06's shift. Tauc's line is fitted where α is 30,000 to 200,000 per cm, and no gap is given where it ends well below the cells' lowest transitions. The index is at 633 nm, from our DFT code's ε∞, with that spectrum's dispersion.", "check_against_measurements": {"summary": "Against measurements on dense films and bulk glasses of oxides and oxynitrides, this method's mean error, and its root-mean-square error in a change, were: density 1% low and 5% (45 cases); Young's modulus 18% low and 21% (29 cases); index 1% high and 3% (34 cases); dielectric constant κ 3% low and 37% (76 cases); Tauc gap 13% low and 23% (31 cases, and 1 with no value). Over amorphous materials of all sorts, they were 1% high and 2% for 50 bond lengths, and 1% high and 13% for 53 coordination numbers. No formation energy or thermal conductivity was compared. Those cases had ε∞, the Born charges and the forces from VASP, so the index and κ with our DFT code's haven't been compared with measurements.", "properties": {"density": {"bar": "met", "least_change_taken_as_resolved": "12%"}, "Young's modulus": {"bar": "missed, with an error in a change of 21% (23% among films), against a bar of 11% and 64% for predicting no change", "least_change_taken_as_resolved": "26%"}, "refractive index": {"bar": "missed, with an error in a change of 4.1% among films, against a bar of 3.5% and 19% for predicting no change", "least_change_taken_as_resolved": "7%"}, "dielectric constant κ": {"bar": "missed, with an error in a change of 37% (45% among films), against a bar of 15% and 90% for predicting no change", "least_change_taken_as_resolved": "57%"}, "Tauc gap": {"bar": "missed, with an error in a change of 23%, against a bar of 9% and 39% for predicting no change", "least_change_taken_as_resolved": "26%"}, "mean bond length": {"bar": "missed, with an error in a change of 2.7% among films, against a bar of 2% and 22% for predicting no change", "least_change_taken_as_resolved": "4%"}, "mean coordination number": {"bar": "missed, with an error in a change of 13% (15% among films), against a bar of 10% and 69% for predicting no change", "least_change_taken_as_resolved": "17%"}}}, "atoms_in_the_cell": {"Ba": 17, "Bi": 26, "O": 56}, "density_g_per_cm3": 6.692, "youngs_modulus_gpa": null, "mean_coordination": 4.93, "mean_bond_length_angstrom": 2.425, "formation_energy_ev_per_atom": -1.858, "static_dielectric_constant": 16.177, "refractive_index": 2.098, "tauc_gap_ev": 3.204, "bulk_modulus_gpa": null, "shear_modulus_gpa": null, "electronic_dielectric_constant": 4.114, "hse06_gap_between_levels_at_gamma_ev": 3.174, "failures": [], "structure_from_the_learned_potential": {"cubic_cell_side_angstrom": 13.189, "positions_angstrom": {"Ba": [[11.601, 2.132, 7.626], [0.112, 5.125, 5.024], [6.076, 7.946, 7.269], [0.18, 1.466, 3.544], [10.533, 3.384, 11.028], [3.743, 5.077, 6.916], [2.129, 8.321, 7.976], [4.378, 2.974, 0.161], [8.633, 8.423, 10.097], [7.968, 6.033, 0.021], [0.731, 1.341, 12.383], [3.953, 1.23, 9.807], [12.576, 6.887, 12.07], [13.071, 8.125, 2.752], [4.715, 12.31, 5.762], [9.996, 11.287, 3.614], [3.537, 7.079, 1.136]], "Bi": [[10.653, 8.601, 6.418], [10.296, 11.801, 11.072], [4.806, 7.469, 10.851], [8.506, 5.391, 7.203], [13.057, 11.127, 0.897], [6.248, 5.814, 3.637], [7.943, 2.365, 0.4], [3.954, 8.799, 4.348], [7.153, 12.099, 0.196], [1.179, 11.089, 10.221], [3.548, 2.929, 3.451], [10.802, 0.536, 0.832], [6.679, 4.439, 9.818], [7.083, 1.942, 6.725], [9.65, 6.81, 3.823], [9.528, 12.291, 7.636], [4.846, 10.849, 9.24], [10.14, 9.087, 0.428], [2.612, 4.619, 10.43], [1.321, 4.467, 0.991], [11.122, 4.394, 1.545], [12.625, 5.912, 8.37], [9.981, 2.227, 4.375], [7.583, 0.777, 10.283], [2.305, 1.717, 6.603], [12.895, 11.852, 6.613]], "O": [[9.326, 10.136, 11.845], [12.252, 9.077, 0.205], [9.974, 7.455, 12.294], [10.608, 7.398, 2.117], [2.64, 2.785, 11.461], [6.619, 3.894, 0.651], [1.262, 5.71, 7.372], [1.137, 6.579, 0.791], [2.326, 3.753, 4.904], [9.169, 1.976, 6.544], [10.904, 10.735, 6.173], [3.018, 10.034, 9.979], [11.394, 1.225, 12.156], [1.877, 12.963, 10.553], [9.376, 8.731, 4.721], [6.704, 6.597, 10.801], [0.071, 4.427, 2.621], [5.981, 9.191, 9.741], [12.323, 4.324, 13.026], [4.007, 5.496, 11.793], [6.791, 2.283, 8.786], [7.861, 6.54, 2.568], [8.192, 12.238, 1.9], [11.158, 11.582, 0.116], [9.418, 0.654, 9.334], [11.618, 3.181, 5.23], [3.37, 4.757, 2.045], [11.155, 2.398, 2.217], [6.23, 0.82, 0.003], [12.861, 0.144, 1.337], [10.851, 0.392, 4.444], [6.468, 5.232, 7.831], [8.751, 7.399, 7.626], [7.949, 2.51, 11.413], [11.911, 7.463, 5.122], [0.442, 0.794, 6.353], [0.287, 7.232, 9.69], [3.738, 7.476, 5.887], [4.581, 10.207, 7.321], [9.479, 4.001, 0.109], [8.685, 12.895, 12.03], [2.286, 2.156, 1.997], [4.093, 6.936, 9.005], [3.048, 1.023, 4.781], [8.731, 4.781, 9.318], [5.233, 7.603, 3.179], [11.622, 12.733, 8.012], [12.324, 10.637, 2.73], [9.298, 10.926, 9.188], [3.927, 3.726, 9.096], [3.498, 0.267, 7.556], [7.126, 6.316, 5.407], [0.848, 10.853, 8.147], [2.408, 8.361, 3.146], [12.48, 4.083, 9.322], [6.85, 13.115, 6.862]]}}, "structure_relaxed_by_dft": {"cubic_cell_side_angstrom": 12.907, "positions_angstrom": {"Ba": [[11.588, 2.279, 7.638], [0.184, 5.058, 4.902], [6.184, 7.754, 6.888], [0.247, 1.593, 3.504], [10.199, 3.167, 10.943], [3.813, 4.911, 6.573], [2.046, 8.187, 7.226], [4.3, 3.037, 12.703], [8.339, 8.441, 9.996], [7.637, 5.739, 12.748], [0.853, 1.082, 12.226], [3.717, 1.125, 9.464], [12.17, 6.792, 11.663], [0.037, 7.916, 2.79], [4.816, 11.957, 5.168], [9.859, 10.891, 3.638], [3.476, 6.93, 0.768]], "Bi": [[10.622, 8.534, 6.631], [9.961, 11.719, 11.012], [4.564, 7.532, 10.289], [8.577, 5.13, 7.269], [12.737, 10.885, 1.0], [6.291, 5.362, 3.34], [7.532, 2.249, 0.805], [4.347, 8.487, 3.856], [7.012, 11.648, 0.348], [0.984, 10.671, 9.696], [3.533, 2.816, 3.059], [10.478, 0.558, 1.009], [6.291, 4.36, 9.564], [6.899, 1.804, 6.721], [9.391, 6.638, 4.061], [9.4, 12.089, 7.589], [4.581, 10.733, 8.558], [9.779, 8.872, 0.655], [2.427, 4.595, 9.975], [1.15, 4.377, 0.759], [10.732, 4.431, 1.666], [12.341, 5.839, 8.147], [9.756, 2.149, 4.517], [7.156, 0.777, 10.531], [2.59, 1.651, 6.262], [12.567, 11.868, 6.223]], "O": [[8.504, 10.331, 11.867], [11.878, 8.878, 0.292], [9.583, 7.326, 12.11], [10.341, 7.649, 2.449], [2.342, 2.727, 10.994], [6.247, 3.893, 1.218], [1.295, 5.327, 7.258], [1.029, 6.493, 0.619], [2.288, 3.524, 4.607], [9.004, 1.957, 6.77], [10.648, 10.666, 6.176], [2.87, 9.709, 9.367], [11.198, 0.994, 11.981], [1.769, 12.504, 10.214], [9.21, 8.566, 5.011], [6.433, 6.542, 10.406], [0.043, 4.351, 2.516], [5.807, 9.106, 9.232], [11.834, 4.339, 12.786], [3.828, 5.412, 11.399], [6.493, 2.065, 8.777], [8.07, 5.941, 2.419], [7.926, 11.847, 2.155], [10.69, 11.268, 0.602], [9.089, 0.461, 9.631], [11.305, 3.304, 5.303], [3.212, 4.632, 1.787], [10.802, 2.452, 2.447], [5.929, 0.762, 0.097], [12.532, 0.157, 1.508], [10.782, 0.36, 4.666], [6.434, 5.0, 7.5], [8.758, 7.164, 7.673], [7.334, 2.659, 11.516], [12.15, 7.574, 5.452], [0.585, 1.093, 6.284], [0.257, 7.356, 9.272], [3.927, 7.129, 5.343], [4.438, 9.878, 6.683], [9.145, 3.739, 0.304], [8.472, 0.049, 12.238], [2.246, 2.009, 1.611], [3.994, 6.786, 8.465], [3.061, 0.844, 4.395], [8.49, 4.556, 9.326], [5.418, 7.138, 2.559], [11.482, 12.663, 7.878], [12.329, 10.371, 2.93], [9.445, 10.586, 9.067], [3.933, 3.663, 8.821], [3.611, 12.896, 7.201], [7.341, 6.215, 5.024], [0.787, 10.625, 7.601], [2.621, 8.371, 2.792], [12.166, 4.254, 9.499], [6.79, 12.665, 6.606]]}}, "notes_on_the_results": {"why_null": "Values of youngs_modulus_gpa, bulk_modulus_gpa and shear_modulus_gpa that aren't known to be sound are left out."}, "run_times": ["r²SCAN response to a field in our DFT code, 8 runs (99 to 101 atoms): 43 to 54 s each on one H100.", "r²SCAN+rVV10 relaxation in our DFT code, 4 runs (99 to 101 atoms): 212 to 401 s each on 8 vCPUs (AMD EPYC, Intel Xeon).", "r²SCAN+rVV10 force constants in our DFT code, along moves proposed by the learned potential PET-MAD-S 1.6, 4 runs (99 to 101 atoms): 157 to 216 s each on 8 vCPUs (AMD EPYC)."]}